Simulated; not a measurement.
{"formula": "CoPt3", "space_group": "Cmmm", "property": "magnetic ground state among collinear orders", "method": {"name": "r²SCAN", "program": "dft", "known_error": "On metals of V to Ni other than oxides and halides in our tests, it told rightly whether a magnet has a net moment or is an antiferromagnet in 82 of 96, made strong magnets' net moments 14% too large on average, and gave moments to 13 of 22 that have no magnetic order. Its competing phases and elements may have used any of our builds. Put on one zero, their energies agreed within 0.13 meV per atom in nine of ten, but about one magnetic run in fifty ended in another state."}, "notes": ["The moments are spins alone, and a site's is that within a sphere whose radius is about 0.4 of its atom's shortest bond.", "A label such as Pt1 counts that element's sites, in the structure's order.", "The values with spin–orbit coupling rest on a further run, with no atom moved and the spins started along c. All the others leave it out.", "Moments that are too large can reverse the polarisation's sign, as they do in iron.", "r²SCAN puts the magnetic metals Cr, Fe and Co too low in energy beside many of their compounds, so one that has been made can seem unstable, most of all where that element is among its competing phases.", "In our tests r²SCAN made most magnetic metals' net moments too large, a few by over half. A weak moment can be several times too large, and even a large one may not be real."], "caution": "Some of these results are doubtful; see the notes after them.", "values": {"magnetic_order": "ferromagnetic", "kind_of_order_is_decided_in_this_method": true, "net_moment_μB_per_formula_unit": 3.08, "magnetisation_T": 0.62, "site_moments_μB": {"Co": 2.27, "Pt1": 0.28, "Pt2": 0.34}, "spin_polarisation_at_fermi_level_percent": -1, "with_spin_orbit": {"sizes_of_spin_moments_μB": {"Co": 2.26, "Pt": 0.31}, "net_spin_moment_μB_per_formula_unit": 3.04}, "without_it_on_the_same_k_points": {"sizes_of_spin_moments_μB": {"Co": 2.27, "Pt": 0.33}, "net_spin_moment_μB_per_formula_unit": 3.14}, "list_of_orders": [{"order": "parallel spins", "energy_meV_per_magnetic_atom": 0}, {"order": "spins opposed in none of the Co–Co pairs at 2.76 Å and half at 4.72 Å", "energy_meV_per_magnetic_atom": 31}, {"order": "spins opposed in none of the Co–Co pairs at 2.76 Å and 1/4 at 4.72 Å", "energy_meV_per_magnetic_atom": 38}, {"order": "spins opposed in half of the Co–Co pairs at 2.76 Å and none at 4.72 Å", "energy_meV_per_magnetic_atom": 55}, {"order": "spins opposed in all of the Co–Co pairs at 2.76 Å and half at 4.72 Å", "energy_meV_per_magnetic_atom": 84}]}, "measured": ["Measured on CoPt3 (Cu3Au type, Pm-3m): ordered moment 1.64 μB (for Co, atomically ordered).", "Measured on CoPt3 (L1_2 ordered, Pm-3m): ordered moment 1.64 μB (for Co, bulk, chemically ordered, polarized neutron scattering).", "Measured on CoPt3 (Pm-3m): saturation magnetisation 0.377 T.", "Measured on Co0.25Pt0.75 (Pm-3m): saturation moment per atom 0.61 μB."], "structure": {"cell": {"a": 5.487, "b": 7.686, "c": 2.76}, "sites": [["Co", "2a", 0, 0, 0], ["Pt", "2b", 0.5, 0, 0], ["Pt", "4f", 0.25, 0.25, 0.5]], "relaxed_in": "r²SCAN", "starting_structure": "a calculated one from the Alexandria database"}, "ground_state": {"method": "r²SCAN", "program": "dft", "energy_above_hull_meV_per_atom": 25}, "notes_on_the_results": {"notes": ["By their coarse meshes of k-points, the list's energies can be several meV off.", "The polarisation is averaged over about 0.1 eV, and is negative since it favours the minority spin.", "The crystal lies 25 meV per atom above another structure of this formula, a measured one (COD 1524398) in space group Pm-3m.", "This is the lowest state found from 12 collinear starts. The list's distances and energies, per Co, are from rougher runs with fewer k-points, on the structure relaxed from parallel spins. With the two compared states relaxed and with the full k-points, the best other state lies 26 meV per Co higher. The list leaves out further states, from +55 up."]}}